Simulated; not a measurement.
{"formula": "Hf2ZrNi4As4", "space_group": "Pm", "property": "lattice thermal conductivity", "of": {"temperature_K": 300}, "method": {"name": "the phonons' Boltzmann equation with three-phonon, four-phonon and isotope scattering but none by electrons, and wave-like tunnelling between branches, on forces from r²SCAN", "program": "The DFT code, phono3py 4.13 and FourPhonon 1.3, with our own scripts for the force constants", "known_error": "In our test on six metals, against the lattice's part in published calculations that have the electrons' scattering, three came within 15% and three were about 2 to 4 times too high, and four carbides and nitrides that we checked for their high values were 4 to 9 times too high."}, "notes": ["Hf and Zr are ordered here on sites with like surroundings, over which a real sample may mix them at random. The conductivity is the ordered model's. Scattering by disorder is left out, so the disordered alloy's may be several times lower, above all where it mixes unlike masses.", "The conductivity is a mean over directions, for the perfect lattice as it is at 0 K, whether or not that survives to this temperature.", "The force constants were fitted to the forces in 142 randomly displaced supercells, without the long-range forces of Born charges, which need a gap.", "In r²SCAN the crystal has no gap, or one of under 0.1 eV. Heat that electrons carry, which is most of a good metal's, is left out, and so is their scattering of phonons. In our test, InAs, InSb and black phosphorus, whose calculated gaps are under 0.1 eV, came within 13% of their measured conductivities. Cu, TiC and θ-TaN came within 15% of the lattice's part in published calculations that have that scattering, but W was 4 times as high. Al was about 2 to 3.5 times as high as published even without it. TiN, HfN, TaC and NbC, which were checked for their high values, were 4 to 9 times as high as published lattice parts.", "The strongest bonds set the cubic forces' share, which says little of a loosely held atom.", "The carriers' medians are weighted by the heat that each mode carries, and that of the free path needn't be the product of the other two. These medians follow whichever modes still carry the heat, so more scattering can raise them.", "Branches are counted from the lowest at each wavevector.", "The phonons' mesh has 819 wavevectors, and a listed mode's share of the heat is that of all its equivalent wavevectors together. The modes nearest Γ also stand for the longer waves that the mesh misses, so their shares, and those of the lowest frequencies, depend on the mesh.", "Tunnelling between branches is in the conductivity, and is left out of the shares of the heat and of the medians.", "An element's sites are numbered in the order in which the structure lists them.", "The heat capacity and the diffusivity too are the vibrations' alone.", "The supercells' electrons are smeared by 0.2 eV, which weakens any anomaly that comes from the Fermi surface.", "Wavevectors q are in the reciprocal axes of the conventional cell.", "The values leave out spin–orbit coupling."], "structure": {"cell": {"a": 6.415, "b": 3.8, "c": 7.185, "beta": 89.96}, "sites": [["Hf", "1a", 0, 0, 0], ["Hf", "1b", 0.0497, 0.5, 0.6231], ["Zr", "1a", 0.5085, 0, 0.1362], ["Ni", "1a", 0.382, 0, 0.7559], ["Ni", "1a", 0.9111, 0, 0.3747], ["Ni", "1b", 0.1633, 0.5, 0.2535], ["Ni", "1b", 0.6824, 0.5, 0.8728], ["As", "1a", 0.289, 0, 0.4406], ["As", "1a", 0.753, 0, 0.6832], ["As", "1b", 0.2964, 0.5, 0.935], ["As", "1b", 0.7893, 0.5, 0.2118]], "relaxed_in": "r²SCAN", "starting_structure": "a calculated one from the Open Quantum Materials Database"}, "values": {"conductivity_W_per_m_K": 4.2, "conductivity_by_axis_W_per_m_K": {"a": 3.2, "b": 5.2, "c": 4.3}, "isotopically_pure_conductivity_W_per_m_K": 4.3, "conductivity_in_100_nm_grains_W_per_m_K": 2.8, "conductivity_by_axis_within_one_100_nm_grain_W_per_m_K": {"a": 2.0, "b": 3.5, "c": 2.8}, "frequency_below_which_heat_is_carried_in_100_nm_grains_cm-1": {"50%": 61, "90%": 118}, "percent_of_heat_by_the_lowest_three_branches_in_100_nm_grains": 78, "lattice_thermal_diffusivity_mm2_per_s": 1.7, "isochoric_heat_capacity_MJ_per_m3_K": 2.44, "heat_carriers": {"median_free_path_nm": 42, "median_speed_km_per_s": 2.5, "median_lifetime_ps": 14, "percent_of_heat_capacity_that_carries_half_the_heat": 0.71}, "frequency_below_which_heat_is_carried_cm-1": {"50%": 50, "90%": 100}, "percent_of_heat_by_frequency_cm-1": {"0 to 20": 7, "20 to 40": 27, "40 to 60": 28, "60 to 80": 20, "80 to 100": 8, "100 to 120": 4, "120 to 140": 2, "over 140": 5}, "percent_of_heat_by_branch": {"1": 26, "2": 29, "3": 30, "4": 3, "5": 2, "6": 2, "7 to 33": 8}, "modes_that_carry_the_most_heat": [{"branch": 3, "at": "q = (0, 0, 1/7)", "equivalent_wavevectors": 2, "frequency_cm-1": 34, "speed_km_per_s": 5.0, "lifetime_ps": 50, "percent_of_heat": 3.5}, {"branch": 3, "at": "q = (0, 1/13, 0)", "equivalent_wavevectors": 2, "frequency_cm-1": 33, "speed_km_per_s": 4.7, "lifetime_ps": 55, "percent_of_heat": 3.5}, {"branch": 3, "at": "q = (0, 1/13, 1/7)", "equivalent_wavevectors": 4, "frequency_cm-1": 48, "speed_km_per_s": 4.8, "lifetime_ps": 22, "percent_of_heat": 2.4}, {"branch": 3, "at": "q = (1/9, 0, 0)", "equivalent_wavevectors": 2, "frequency_cm-1": 28, "speed_km_per_s": 4.7, "lifetime_ps": 47, "percent_of_heat": 2.4}, {"branch": 3, "at": "q = (1/9, 1/13, 0)", "equivalent_wavevectors": 4, "frequency_cm-1": 43, "speed_km_per_s": 4.6, "lifetime_ps": 20, "percent_of_heat": 1.8}, {"branch": 2, "at": "q = (0, 1/13, 0)", "equivalent_wavevectors": 2, "frequency_cm-1": 20, "speed_km_per_s": 2.9, "lifetime_ps": 72, "percent_of_heat": 1.7}, {"branch": 1, "at": "q = (1/9, 1/13, 0)", "equivalent_wavevectors": 4, "frequency_cm-1": 23, "speed_km_per_s": 2.6, "lifetime_ps": 55, "percent_of_heat": 1.6}, {"branch": 2, "at": "q = (0, 0, 1/7)", "equivalent_wavevectors": 2, "frequency_cm-1": 19, "speed_km_per_s": 2.8, "lifetime_ps": 71, "percent_of_heat": 1.6}], "heat_capacity_weighted_anharmonic_linewidth_percent_of_frequency": 1.2, "cubic_forces_at_classical_thermal_displacements_percent_of_harmonic": 17, "four_phonon_percent_of_heat_carrying_phonons_scattering": 4, "tunnelling_percent_of_conductivity": 3}, "ground_state": {"method": "r²SCAN", "program": "dft", "energy_above_hull_meV_per_atom": 18, "magnetic_order": "none"}, "notes_on_the_results": {"notes": ["The conductivity would be 4% higher without four-phonon scattering, and unchanged in the relaxation-time approximation.", "Our own correction for the longest sound waves, which phono3py's mesh samples poorly, gives 14% of the conductivity.", "The grains' walls are taken to scatter every phonon. The conductivity in grains includes 0.14 W/(m K) of tunnelling, which was calculated again with the walls' scattering added to the modes' widths. The values by axis within one grain include tunnelling.", "Tunnelling isn't calculated again for the mean values without four-phonon scattering and with one isotope of each element, but is held at 0.14 W/(m K).", "By the fitted force constants, the lowest optical mode at Γ is 92 cm⁻¹, moving the atoms mostly along c, with 40% of its kinetic energy on As (17% on As4 and 10% on As2), 35% on Hf (26% on Hf1), 13% on Zr and 12% on Ni; and the lowest mode of the waves that double the cell, at q = (1/2, 0, 0), is 49 cm⁻¹, moving the atoms mostly along c, with 50% of its kinetic energy on Hf (27% on Hf1 and 23% on Hf2), 28% on As (10% on As4) and 18% on Ni. A mode can be low because its atoms are heavy, so these shares needn't show which atom is held most loosely.", "A separate calculation of its harmonic spectrum, by frozen waves, found no imaginary mode at its own wavevectors."]}, "run_times": {"this_property": ["Drawing of randomly displaced supercells: 2 s on 4 vCPUs (Intel Xeon).", "r²SCAN single point, 146 runs: from 23 s (33 atoms, 36 k-points) to 3.1 min (55 atoms, 4×4×4 k-mesh) on 16 vCPUs, summing to 2.5 h.", "phono3py and FourPhonon, phonon Boltzmann transport with three-phonon scattering and randomly sampled four-phonon processes, after a fit of force constants to given forces (11 atoms, 819 three-phonon q-points): 6.8 min on 16 vCPUs (Intel Xeon).", "Together these used 43 vCPU-hours."]}}